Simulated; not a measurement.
{"formula": "C9H5N3", "space_group": "P2_1/c", "property": "refractive index and optical absorption", "method": {"name": "r²SCAN+rVV10 by independent particles, moved to HSE06's gap, without excitons, local fields, phonons or spin–orbit coupling", "program": "dft", "known_error": "In our tests on three crystals of molecules or rare-gas atoms the refractive index was 6 to 9% too high, partly because their relaxed cells are denser than the measured ones."}, "notes": ["Local fields, which are strong in a molecule or a molecular ion, would lower the index most along its bonds, and can halve the birefringence.", "The onsets rest on HSE06's gap, which is too narrow in such crystals, and leave out excitons, which lower a real edge and so take back much of that error, or reverse it. In our two tests, that gap lay 0.3 and 0.4 eV above the measured edge of absorption.", "The remaining notes are on the crystal's structure and ground state.", "In a crystal of molecules, the gap in r²SCAN+rVV10 was typically 35 to 45% narrower than by G₀W₀ in our tests."], "structure": {"cell": {"a": 3.74, "b": 18.731, "c": 10.029, "beta": 92.03}, "sites": [["C", "4e", 0.0531, 0.1709, 0.4206], ["C", "4e", 0.1231, 0.1057, 0.4776], ["C", "4e", 0.1654, 0.2346, 0.4849], ["C", "4e", 0.3147, 0.1023, 0.6015], ["C", "4e", 0.3136, 0.6026, 0.6631], ["C", "4e", 0.3532, 0.233, 0.6048], ["C", "4e", 0.3509, 0.028, 0.1642], ["C", "4e", 0.4341, 0.167, 0.6653], ["C", "4e", 0.4354, 0.5389, 0.7265], ["H", "4e", 0.0303, 0.0564, 0.4315], ["H", "4e", 0.0947, 0.6743, 0.1741], ["H", "4e", 0.0989, 0.215, 0.9379], ["H", "4e", 0.1634, 0.6002, 0.5685], ["H", "4e", 0.4412, 0.2183, 0.1543], ["N", "4e", 0.2703, 0.0805, 0.1102], ["N", "4e", 0.3769, 0.6653, 0.7168], ["N", "4e", 0.3819, 0.0381, 0.6582]], "relaxed_in": "r²SCAN+rVV10", "starting_structure": "a measured one from the Crystallography Open Database"}, "values": {"refractive_index_at_long_wavelengths": 1.95, "electronic_permittivity": 3.82, "refractive_index_at_589_nm": 2.08, "refractive_index_at_589_nm_by_polarisation": {"at 30° from a": 1.54, "along b": 2.25, "at 32° from c": 2.34}, "birefringence_at_long_wavelengths": 0.646, "birefringence_at_589_nm": 0.798, "abbe_number": 8.7, "onset_of_direct_absorption_at_1_per_μm_eV": 3.14, "onset_above_band_gap_eV": 0.01, "onset_of_direct_absorption_at_10_per_μm_eV": 3.21, "direct_absorption_at_589_nm_per_μm": 0, "efficiency_of_an_ideal_solar_cell_0.5_μm_thick_by_direct_absorption_percent": 3.2}, "ground_state": {"method": "r²SCAN+rVV10", "program": "dft", "energy_above_hull_meV_per_atom": 285, "magnetic_order": "none"}, "notes_on_the_results": {"notes": ["Every transition is moved up by 0.68 eV, which makes the least direct gap 3.14 eV, as in HSE06. That is also its band gap, to within 0.02 eV.", "The transition across r²SCAN+rVV10's least direct gap, at Γ, is weak: its Kane energy 2|p|²/m is 0.60 eV, as a mean over polarisations. That is summed over the 2 transitions within about 0.03 eV of the lowest. The first transition at that point whose mean Kane energy is 1 eV or more lies 0.17 eV higher. But absorption is strong just above that gap, so the transition across the least direct gap doesn't describe the edge.", "The polarisations' onsets lie close together: their spread, from where one reaches 1 per μm to where all do, is 0.06 eV.", "Up to 10 eV, the mean ε₂, smoothed by 0.1 eV, has 7 peaks, of which the lowest in energy and the most prominent are 2.2 at 3.3 eV, 6.0 at 4.1 eV, 3.7 at 5.5 eV and 2.7 at 9.1 eV.", "Sunlight (AM1.5G) offers 1.3 mA/cm² above the band gap of 3.13 eV, of which a film 500 nm thick on a mirror, with no reflection at its front, absorbs 1.2. With only the radiative loss of a perfect absorber with that gap, a film's efficiency would be 3.2%."]}, "run_times": {"this_property": ["HSE06 single point with band energies (68 atoms, 12 k-points, bands at 7 k-points): 52 s on 32 vCPUs (Intel Xeon).", "r²SCAN+rVV10 single point with independent-particle optics (68 atoms, 24 k-points, 12-point k-mesh for the optics, 280 bands, k·p interpolation between the k-points): 42 s on 16 vCPUs (AMD EPYC).", "r²SCAN+rVV10 single point with independent-particle optics (68 atoms, 24 k-points, 1 k-point for the optics, 89 empty bands): 36 s on 16 vCPUs (Intel Xeon).", "Together these used 49 vCPU-minutes."]}}